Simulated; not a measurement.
{"formula": "KAgYCl5", "space_group": "C2/c", "property": "refractive index and optical absorption", "method": {"name": "r²SCAN+rVV10 by independent particles, moved to HSE06's gap, without excitons, local fields, phonons or spin–orbit coupling", "program": "dft", "known_error": "In our tests on 54 crystals with direct gaps over 1.2 eV, it missed the refractive index measured below the gap by 3% on average, while Abbe numbers were about a quarter too high, and absorption near the edge was often only half the measured."}, "notes": ["The onsets rest on HSE06's gap, which is too narrow in such halides, and leave out excitons, which lower a real edge and so take back part of that error. In our tests on five, that gap lay from 1.5 eV under the measured edge of absorption to 0.3 above it.", "The remaining notes are on the crystal's structure and ground state.", "r²SCAN+rVV10 puts Cu's and Ag's filled d levels too high, so such a compound's gap is typically 1 to 2 eV too narrow, and can close."], "structure": {"cell": {"a": 8.294, "b": 12.007, "c": 9.566, "beta": 106.78}, "sites": [["K", "4e", 0, 0.3649, 0.25], ["Ag", "4e", 0, 0.6675, 0.25], ["Y", "4a", 0, 0, 0], ["Cl", "4e", 0, 0.0964, 0.25], ["Cl", "8f", 0.1291, 0.1887, 0.614], ["Cl", "8f", 0.1882, 0.4337, 0.9722]], "relaxed_in": "r²SCAN+rVV10", "starting_structure": "a calculated one from the Alexandria database"}, "values": {"refractive_index_at_long_wavelengths": 1.72, "electronic_permittivity": 2.97, "refractive_index_at_589_nm": 1.75, "refractive_index_at_589_nm_by_polarisation": {"at 35° from c": 1.73, "at 52° from a": 1.76, "along b": 1.76}, "birefringence_at_long_wavelengths": 0.032, "birefringence_at_589_nm": 0.036, "abbe_number": 36, "onset_of_direct_absorption_at_1_per_μm_eV": 5.2, "onset_above_band_gap_eV": 0.2, "onset_of_direct_absorption_at_10_per_μm_eV": 5.58, "direct_absorption_at_589_nm_per_μm": 0, "efficiency_of_an_ideal_solar_cell_0.5_μm_thick_by_direct_absorption_percent": 0.0}, "ground_state": {"method": "r²SCAN+rVV10", "program": "dft", "energy_above_hull_meV_per_atom": 57, "magnetic_order": "none"}, "notes_on_the_results": {"notes": ["Every transition is moved up by 1.05 eV, which makes the least direct gap 5.01 eV, as in HSE06. That is also its band gap.", "The transition across r²SCAN+rVV10's least direct gap, at Γ, is weak: its Kane energy 2|p|²/m is 0.37 eV, as a mean over polarisations. The first transition at that point whose mean Kane energy is 1 eV or more lies 0.92 eV higher.", "Some polarisation reaches 1 per μm at 5.05 eV, and at 5.35 eV all of them do, a spread of 0.30 eV. The first polarisation lies along a and the last at 4° from c, 75° apart.", "Up to 12 eV, the mean ε₂, smoothed by 0.1 eV, has peaks of 1.9 at 5.9 eV and 3.3 at 9.6 eV."]}, "run_times": {"this_property": ["HSE06 single point with band energies (16 atoms, 12 k-points, bands at 4 k-points): 20 s on 16 vCPUs (Intel Xeon).", "r²SCAN+rVV10 single point with independent-particle optics (16 atoms, 45 k-points, 165 bands, k·p interpolation between the k-points): 2.3 min on 4 vCPUs (Intel Xeon).", "r²SCAN+rVV10 single point with independent-particle optics (16 atoms, 45 k-points, 1 k-point for the optics, 50 empty bands): 22 s on 16 vCPUs (Intel Xeon).", "Together these used 20 vCPU-minutes."]}}